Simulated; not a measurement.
{"film": "amorphous Ga–Zn oxide (Ga:Zn = 1:2)", "defect": "one added H", "method": "Plane-wave PAW DFT in VASP 6.6.1, with the potentials In_d, Ga_d_GW, Zn, O and H, at 450 eV, in a periodic amorphous cell of about 72 metal atoms, made self-consistent at the one k-point (¼, ¼, ¼). Each run begins with a rough one in PBEsol, which in a charged cell gives a BRMIX warning, as it starts from neutral atoms. Every run is a single point at a structure that r²SCAN relaxed in our DFT code, in a cell that a learned potential had quenched. A defect's structure is a minimum from a search about one site. It needn't be the lowest there, nor its charge the stable one. The cell has one defect for about 100 O, and a uniform background cancels any charge. Its O are matched to the perfect film's by the least movement, which also names any vacant site, and a distance from the defect is from the nearest of that site and its H. r²SCAN and LAK are meta-GGAs, and HSE06 is a screened hybrid. A shift is a core electron's binding energy, as XPS sees it, less its element's mean in the perfect cell. An initial-state shift has no hole, and is that of the depth of r²SCAN's 1s level, for the metals too. A shift with the hole comes from the cost in total energy of taking an electron from one atom's O 1s, In 3d, Ga 2p or Zn 2p shell and out of the cell, while the valence electrons relax, without spin, and the atoms and the other core electrons are held. That cost less the 1s level's depth is set against its mean over eight O, or two atoms of that metal, drawn at random from the perfect cell, and the difference is added to the initial-state shift. A defect's cell is aligned with the perfect one on the levels of the half of the atoms that lie furthest from the defect. The atoms described are any hydroxyl's O, the nearest metal to any H on metal and, where electrons are trapped, the nearby metal or pair of metals whose spheres gain most s electrons in r²SCAN. Beside an H, those must also match the metals that hold the electrons in our DFT code. If that leaves no O or no metal, the most changed one is added, which is that within 4 Å whose 1s level the defect moves most, up or down. In, Ga and Zn count as bonded to O within 2.65, 2.35 and 2.5 Å, and to H within 2.45, 2.2 and 2.25, and H to O within 1.3.", "film's_making": "The film is modelled by 7 cubic, periodic and stoichiometric cells of 156 atoms, with no surface and no hydrogen of their own. A learned potential cooled each from a melt, at 30 K/ps from 1,900 to 700 K, at no pressure. Most compositions were cooled more slowly, but those like this one then tend to crystallise. 1 more of this film's cells was dropped for beginning to crystallise. r²SCAN relaxed the cells to zero pressure, though a cube keeps a shear stress of about 1 GPa, and aged them: it put a vacancy (neutral, and +2) or a proton at each O, or a hydride beside each metal atom, relaxed, undid that and relaxed again, and kept any form that was over 0.04 eV lower with no O–O or metal–metal bond. A wider search can still find lower ones. A sputtered or ALD film isn't made so, and its structure may differ.", "known_errors": "An initial-state shift can have the wrong sign beside a defect: in our first 450 or so defects, r²SCAN's hole added 0.4 to 1.0 eV at a hydroxyl, and took 0.3 to 1.0 eV from a metal with trapped electrons, 0.2 ± 0.1 from a hydride's metal and 0.1 ± 0.2 from an O beside a vacancy. Beside a charged defect that was alone, with no free carriers, the shifts would be roughly 0.2 eV higher for each positive charge and lower for each negative one, which can be 100% of them, and that isn't added. The few drawn atoms leave the zero of the shifts with a hole unsure by about 0.04 eV, or 8% of a shift of 0.5 eV. In five defects' cells, a cutoff of 600 eV or four k-points moved r²SCAN's shifts by at most 0.01 eV, or 2% of their mean size. Between gases, such shifts were within about 5% of those of PySCF with all electrons, though each metal had only two or three gases. No larger cell was tried, and no second code has repeated a film.", "lab_check": "Against hydroxyls' measured O 1s shifts in eight crystalline hydroxides and oxyhydroxides, r²SCAN's were 14% (0.16 eV) off on average, mostly too small, which passes our bar of 25%. LAK's and HSE06's were 12% off. In amorphous InGaZnO₄, ZnGa₂O₄ and ZnAl₂O₄, seven separations of O 1s from a metal's line, less the same in that metal's own oxide, were 92% (0.23 eV) off in r²SCAN, which misses that bar, though the sources themselves scatter by 0.1 to 0.3 eV. The shifts of metal–metal bonds in GaSe and InSe had the right sign and were 33% too small, but are too few for a test. No shift at a vacancy or a hydride was checked.", "series": "XPS shifts: added H atoms in amorphous Ga–Zn oxide (Ga:Zn = 1:2)", "cell": {"name": "cell 5, site 126", "atoms_with_no_defect": "Ga24 Zn48 O84", "side_Å": 12.67, "film's_density_g/cm³": 5.14}, "charge": "−1", "hydrogen_is": "H on metal", "atoms_within_4_Å_of_the_defect_or_described_below,_by_their_numbers_in_this_cell,_xyz_in_Å": "H 156: 0.00 0.00 0.00; Zn 62: -0.77 -0.98 -1.10; Ga 8: 1.53 0.79 0.04; O 108: 2.03 -0.84 1.26; O 126: 1.07 1.63 1.73; O 128: 0.78 2.18 -1.21; Zn 70: 0.81 -0.09 2.54; O 127: -2.26 -1.64 -0.03; O 140: 0.75 -2.34 -1.35; O 107: 2.27 0.07 -1.68; Zn 58: 1.43 -2.54 0.50; O 147: -2.19 1.31 1.63; O 148: -1.13 -0.23 -2.81; Zn 60: -0.63 2.58 1.65; Ga 10: -0.99 2.74 -1.41; O 89: -2.55 1.77 -1.27; Zn 26: -3.18 -0.35 1.11; O 110: -0.05 -3.13 1.60; Ga 20: 1.98 -1.56 -2.47; O 132: 3.22 1.61 0.29; Ga 16: 1.91 1.67 -2.58; Zn 67: -1.53 -3.39 0.36; O 118: -0.54 -0.74 3.65; O 79: -1.29 3.77 0.18", "about_this_form": ["This form came from a search for H on metal, which usually isn't the lowest at this charge: in r²SCAN a hydroxyl beside a metal–metal bond is often lower."], "atoms": [{"line": "O 1s of atom 132", "is": "the most changed O within 4 Å", "neighbours_(and_how_many_O_each_metal_has)": "Ga at 1.85 Å (5 O), Zn at 1.89 Å (4 O), Ga at 1.90 Å (5 O)", "from_the_defect_Å": 3.61, "in_the_perfect_film": "Ga at 1.84 Å (4 O), Ga at 1.86 Å (5 O), Zn at 1.94 Å (4 O)", "moved_from_there_Å": 0.23, "initial-state_shift_in_r²SCAN_eV": -0.36, "of_which_the_change_from_the_perfect_film_eV": -0.42, "shift_with_the_hole_eV": {"r²SCAN": -0.23, "LAK": -0.24, "HSE06": -0.25}}, {"line": "Zn 2p of atom 62", "is": "the nearest metal to an H on metal", "neighbours": "O at 1.90, 1.95 and 2.06 Å; H at 1.66 Å; nearest metal Zn at 2.92 Å", "from_the_defect_Å": 1.66, "in_the_perfect_film": "O at 1.86, 1.94, 1.97 and 2.11 Å; nearest metal Zn at 2.74 Å", "moved_from_there_Å": 0.75, "initial-state_shift_in_r²SCAN_eV": 0.12, "of_which_the_change_from_the_perfect_film_eV": 0.14, "shift_with_the_hole_eV": {"r²SCAN": -0.06, "LAK": -0.05, "HSE06": -0.1}}], "other_atoms_within_4_Å": {"columns": "the atom (and its neighbours), its distance from the defect in Å, its initial-state shift in r²SCAN, and the change in that from the perfect film, in eV", "rows": ["Ga 8 (5 O and 1 H, was 5 O) 1.72 -0.03 0.14", "O 108 (GaZn3) 2.53 -0.01 0.33", "O 126 (Ga2Zn2, was GaZn2) 2.61 -0.29 0.40", "O 128 (Ga3) 2.61 -0.02 0.17", "Zn 70 (3 O, was 4 O) 2.67 0.75 0.80", "O 127 (Zn4) 2.79 -0.06 -0.05", "O 140 (Ga2Zn2) 2.80 0.44 0.37", "O 107 (Ga3) 2.83 0.26 -0.09", "Zn 58 (4 O, was 5 O) 2.96 0.00 0.11", "O 147 (Zn4) 3.03 -0.42 0.38", "O 148 (GaZn2) 3.03 -0.38 -0.06", "Zn 60 (4 O) 3.13 -0.35 0.18", "Ga 10 (4 O) 3.24 -0.03 0.16", "O 89 (GaZn2) 3.36 -0.42 0.07", "Zn 26 (4 O) 3.39 -0.38 0.26", "O 110 (Zn4) 3.52 0.16 -0.02", "Ga 20 (4 O) 3.53 0.50 0.15", "Ga 16 (4 O) 3.62 0.29 0.15", "Zn 67 (4 O) 3.74 0.14 -0.13", "O 118 (Zn4) 3.76 0.60 0.25", "O 79 (GaZn3) 3.99 0.24 0.18"]}, "initial-state_shifts_in_r²SCAN_of_the_cell's_84_O": {"mean_change_from_the_perfect_film_of_the_13_within_4_Å_eV": 0.12, "greatest_eV": {"here": 0.76, "at_the_same_sites_in_the_perfect_film": 0.82}, "number_over_+0.8_eV": {"here": 0, "at_the_same_sites_in_the_perfect_film": 1}}, "rough_addition_to_the_shifts_beside_the_defect_if_it_were_alone,_with_no_background_or_free_carriers,_as_a_point_charge_in_the_film's_calculated_static_permittivity_eV": -0.25, "mean_seconds_for_one_hole_on_16_vCPUs,_with_the_last_two_starting_from_r²SCAN's_orbitals": {"the start in PBEsol": 188, "r²SCAN": 226, "LAK": 234, "HSE06": 2148}, "run_times": ["r²SCAN ground state, with core levels and field gradients, in VASP, 2 runs (156 to 157 atoms): 488 to 606 s each on 16 vCPUs (AMD EPYC).", "single points with a core hole in r²SCAN, then LAK, then HSE06, in VASP, 2 runs (157 atoms): 2,732 to 2,866 s each on 16 vCPUs (AMD EPYC, Intel Xeon).", "LAK ground state, with core levels and field gradients, in VASP (157 atoms): 508 s on 16 vCPUs (AMD EPYC).", "HSE06 ground state, with core levels and field gradients, in VASP (157 atoms): 2,635 s on 16 vCPUs (Intel Xeon)."]}